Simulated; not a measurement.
{"formula": "Li3Ga(BO3)2", "space_group": "P-1", "property": "spin–orbit splittings at the band edges", "method": {"name": "r²SCAN with spin–orbit coupling", "program": "dft", "known_error": "In our tests on 11 semiconductors with no atom heavier than tellurium, r²SCAN's split-off energies were typically 5% under the measured ones (in Carrier and Wei, arXiv:cond-mat/0403409), while its gaps are usually too narrow, and its spin splittings have had only one test against measurement (Sakano et al., arXiv:1205.3005)."}, "notes": ["The bands, and so the gap, were made self-consistent with spin–orbit coupling, with no atom moved.", "The crystal has an inversion, which with time reversal keeps every level twofold, so no band's spins are split.", "Coordinates of k are in the reciprocal axes of the conventional cell.", "The remaining notes are on the crystal's structure and ground state.", "The gap in r²SCAN is typically 20 to 30% too narrow, by our tests."], "caution": "The crystal's structure or ground state is in some doubt; see the notes after the results.", "structure": {"cell": {"a": 4.924, "b": 6.202, "c": 7.895, "alpha": 74.67, "beta": 90.84, "gamma": 90.46}, "sites": [["Li", "2i", 0.1761, 0.5335, 0.26], ["Li", "2i", 0.1659, 0.2425, 0.6085], ["Li", "2i", 0.3223, 0.4021, 0.9259], ["Ga", "2i", 0.3541, 0.0512, 0.2688], ["B", "2i", 0.1613, 0.8248, 0.9105], ["B", "2i", 0.3408, 0.6742, 0.5703], ["O", "2i", 0.1217, 0.1737, 0.0902], ["O", "2i", 0.2063, 0.5111, 0.6832], ["O", "2i", 0.2236, 0.7833, 0.4078], ["O", "2i", 0.2995, 0.6684, 0.0305], ["O", "2i", 0.2895, 0.9857, 0.778], ["O", "2i", 0.3894, 0.2661, 0.3985]], "relaxed_in": "r²SCAN", "starting_structure": "a calculated one from the Materials Project"}, "values": {"r²SCAN_gap_without_the_coupling_eV": 4.97, "r²SCAN_gap_with_the_coupling_eV": 4.97, "valence_top_at": "zone-boundary point k = (0.5, −0.5, 0)", "conduction_bottom_at": "Γ", "valence_spin_splitting_meV": 0, "valence_spin_splitting_coefficient_α_eV_Å": 0, "conduction_spin_splitting_meV": 0, "conduction_spin_splitting_coefficient_α_eV_Å": 0}, "ground_state": {"method": "r²SCAN", "program": "dft", "energy_above_hull_meV_per_atom": 14, "magnetic_order": "none"}, "notes_on_the_results": {"notes": ["Without the coupling, neither edge is a threefold level that lies clear of the other bands, so no split-off energy is given.", "The remaining notes are on the crystal's structure and ground state.", "The crystal's relaxation moved far from the starting structure."]}, "run_times": {"this_property": ["r²SCAN+SOC single point with band energies (24 atoms, 48 k-points, with a search for the band edges over many further k-points): 20 s on 16 vCPUs (AMD EPYC)."]}}